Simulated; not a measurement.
{"formula": "Ra4Mn3AmO12", "space_group": "R-3m", "property": "band gap", "method": {"name": "HSE06, without phonons or spin–orbit coupling", "program": "our DFT code", "known_error": "We have no test on such magnets, and in our tests on four magnetic dioxides of actinides HSE06 missed the measured gap by 0.3 eV on average."}, "notes": ["Whether the gap is direct is judged in the zone of the magnetic cell, which is twice as large as the crystal's primitive cell and folds its bands.", "With americium this gap may depend on the code: in our one test, of its diiodide, VASP's was 0.4 eV narrower than our DFT code's.", "Excitations within a partly filled d shell can absorb light far below this gap.", "Spin–orbit coupling, which is left out, splits a partly filled f shell, and may change this gap markedly.", "The remaining notes are on the crystal's structure and ground state.", "Nearly all the compounds of Am and Ra from which the hull is built are copies of like elements' compounds, so a missing competing phase is likelier than usual.", "A partly filled 5f shell has several states in r²SCAN, and a calculation can end in one that is up to 0.1 eV per atom above the lowest, with another gap and another ranking of the magnetic orders. In our tests against measurement, r²SCAN bound trivalent americium too weakly, by about 0.8 eV for each Am atom, and tetravalent by 0.4. So it can make americium divalent where it really isn't.", "The ground state's moments on americium are the spins alone, without the orbital moments that spin–orbit coupling brings. In trivalent americium, the usual kind, the orbital moment cancels the spin, so americium may really have no moment.", "r²SCAN puts the filled 5f levels of americium too high and the empty ones too low, so the real gap may be much wider than r²SCAN's, as it was by 1.5 to 2 eV in our tests of three dioxides.", "r²SCAN+U can choose the wrong magnetic order, or give one to a crystal that really has none."], "caution": "The crystal's structure or ground state is in some doubt; see the notes after the results.", "structure": {"cell": {"a": 5.915, "c": 28.721}, "sites": [["Ra", "6c", 0, 0, 0.2158], ["Ra", "6c", 0, 0, 0.3693], ["Mn", "3a", 0, 0, 0], ["Mn", "6c", 0, 0, 0.0877], ["Am", "3b", 0, 0, 0.5], ["O", "18h", 0.1427, 0.8573, 0.9575], ["O", "18h", 0.1565, 0.8435, 0.1231]], "relaxed_in": "r²SCAN+U (U = 1.7 eV on Mn)", "starting_structure": "a guess, made by putting other elements into another crystal's structure, with its cell estimated from like compounds, by learned potentials and a fit to DFT's volumes"}, "values": {"band_gap_eV": 2.8, "gap_type": "direct", "least_direct_gap_eV": 2.8, "band_gap_with_spin_orbit_eV": null, "sizes_of_the_largest_moments_within_atomic_spheres_μB": {"Am": 4.53, "Mn": 2.64}}, "ground_state": {"method": "r²SCAN+U", "program": "our DFT code", "energy_above_hull_meV_per_atom": 0, "band_gap_eV": 1.19, "band_gap_with_spin_orbit_eV": 1.06, "magnetic_order": "antiferromagnetic"}, "notes_on_the_results": {"notes": ["HSE06 with spin–orbit coupling isn't set up here for magnets. The change that the coupling makes in r²SCAN+U would leave a gap of 2.66 eV, but what it does to this partly filled shell there needn't hold in HSE06.", "The remaining notes are on the crystal's structure and ground state.", "In its magnetic order, a distortion strains the crystal by up to 0.5% and shifts atoms by up to 0.03 Å, which is averaged out in the structure that is given.", "The ground state's band edges weren't searched for again with spin–orbit coupling, so its gap with that may be too wide."]}, "run_times": {"this_property": ["Our DFT code, HSE06 single point with band energies, 2 runs (40 atoms, 9 k-points, bands at 3 k-points, spin-polarised): 17 to 20 min each on 32 vCPUs (Intel Xeon).", "Our DFT code, PBEsol+U single point, 2 runs (40 atoms, 9 k-points, spin-polarised): 56 to 58 s each on 4 vCPUs (Intel Xeon).", "Our DFT code, PBEsol+U search for the lowest filling of the orbitals (40 atoms, 9 k-points, spin-polarised, light settings): 2.5 min on 16 vCPUs (Intel Xeon).", "Together these used 21 vCPU-hours."]}}